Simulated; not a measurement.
{"formula": "CuAlGe2S6", "space_group": "C2/c", "property": "electric field gradients and quadrupole couplings", "method": {"name": "r²SCAN", "program": "dft", "known_error": "In our tests on 74 crystals, 83 quadrupole couplings of various elements lay typically 10% from the measured ones, and within 25% four times in five, though small ones can be far off."}, "notes": ["The gradients are for atoms at rest. Vzz is the tensor's principal value of largest size. A coupling is the size of eQVzz/h, for the isotope's tabulated quadrupole moment Q (Stone, IAEA, INDC(NDS)-0833, 2021). A site's number counts its element's sites in the structure's order.", "The remaining notes are on the crystal's structure and ground state.", "r²SCAN puts Cu's and Ag's filled d levels too high, so such a compound's gap is typically 0.6 to 1.1 eV too narrow, and can close."], "caution": "Some of these results are doubtful; see the notes after them.", "values": {"sites": {"Cu": {"Vzz_1e21_V_per_m2": -1.13, "asymmetry": 0.36, "Vzz_axis": "at 59° to its shortest bond (to S)", "isotope": "63Cu", "quadrupole_coupling_size_MHz": 6.03, "highest_NQR_line_MHz": 3.08}, "Al": {"Vzz_1e21_V_per_m2": 0.99, "asymmetry": 0.92, "isotope": "27Al", "quadrupole_coupling_size_MHz": 3.49, "highest_NQR_line_MHz": 0.935}, "Ge": {"Vzz_1e21_V_per_m2": -2.25, "asymmetry": 0.9, "isotope": "73Ge", "quadrupole_coupling_size_MHz": 10.7, "highest_NQR_line_MHz": 1.66}, "S1": {"Vzz_1e21_V_per_m2": 14.8, "asymmetry": 0.48, "isotope": "33S", "quadrupole_coupling_size_MHz": 24.8, "highest_NQR_line_MHz": 12.9}, "S2": {"Vzz_1e21_V_per_m2": 14.1, "asymmetry": 0.69, "isotope": "33S", "quadrupole_coupling_size_MHz": 23.7, "highest_NQR_line_MHz": 12.7}, "S3": {"Vzz_1e21_V_per_m2": -18.3, "asymmetry": 0.66, "isotope": "33S", "quadrupole_coupling_size_MHz": 30.6, "highest_NQR_line_MHz": 16.4}}}, "structure": {"cell": {"a": 12.446, "b": 12.949, "c": 6.071, "beta": 115.03}, "sites": [["Cu", "4e", 0, 0.2146, 0.25], ["Al", "4e", 0, 0.8058, 0.25], ["Ge", "8f", 0.2113, 0.4176, 0.8081], ["S", "8f", 0.095, 0.096, 0.0898], ["S", "8f", 0.1283, 0.2684, 0.625], ["S", "8f", 0.1469, 0.4361, 0.0975]], "relaxed_in": "r²SCAN", "starting_structure": "a calculated one from the Alexandria database"}, "ground_state": {"method": "r²SCAN", "program": "dft", "energy_above_hull_meV_per_atom": 95, "magnetic_order": "none"}, "notes_on_the_results": {"notes": ["By Löwdin's projections, Cu's d orbitals hold 9.79 electrons, and dxy + dx²−y² − (dxz + dyz)/2 − dz² is −0.02, with z along the axis of Vzz. These counts move charge from anions to cations, so they compare only between sites with like neighbours, and to about 0.03 electron. A positive imbalance makes Vzz more positive, but uneven p orbitals, which aren't counted, often outweigh it.", "Where the asymmetry is near 1, Vzz's sign and axis say little."]}, "run_times": {"this_property": ["r²SCAN single point with electric field gradients (20 atoms, 90 k-points): 8 s on 16 vCPUs (AMD EPYC).", "r²SCAN single point (20 atoms, 90 k-points): 17 s on 16 vCPUs (AMD EPYC).", "Together these used 6.7 vCPU-minutes."]}}